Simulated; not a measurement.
{"formula": "CaAl2O4", "space_group": "P6_3", "property": "dielectric response", "method": {"name": "r²SCAN perturbation theory, at 0 K", "program": "dft", "known_error": "In our tests against measurements, in r²SCAN, electronic permittivities of main-group and closed-shell compounds were typically 4% too high (65 crystals), and static ones under 20 were 4% off (85, mostly measured at room temperature)."}, "notes": ["The indices and the reflectance, at normal incidence, hold well below the gap and above the vibrations, and the polarisability is by Clausius and Mossotti's relation. A single permittivity is a mean over directions, and the single index and the reflectance follow from the mean electronic permittivity. The principal indices are listed lowest first, and the birefringence is their spread.", "Tensors have x along a and y in the plane of a and b, and a Born tensor is that of the atom at its site's listed position, with a row for each direction of the field. An element's sites are numbered in the structure's order.", "The listed frequencies are harmonic, at Γ and transverse, with each degenerate set given once. Stability away from Γ wasn't calculated.", "The static permittivity is for a cell that keeps its shape, so it leaves out any part from a piezoelectric strain.", "The remaining notes are on the crystal's structure and ground state.", "A real form can lie above another if it is made at high pressure or temperature. DFT can also misrank two forms, as r²SCAN puts rutile above anatase, and hcp Co above bcc.", "The gap in r²SCAN is typically 20 to 30% too narrow, by our tests."], "caution": "The crystal's structure or ground state is in some doubt; see the notes after the results.", "values": {"static_permittivity": 8.96, "electronic_permittivity": 2.77, "ionic_permittivity": 6.18, "refractive_index": 1.67, "principal_refractive_indices": [1.656, 1.671, 1.671], "birefringence": 0.015, "reflectance_below_the_gap": 0.062, "electronic_polarisability_Å3_per_formula_unit": 7.93, "static_permittivity_tensor": [[9.29, 0, 0], [0, 9.29, 0], [0, 0, 8.28]], "electronic_permittivity_tensor": [[2.79, 0, 0], [0, 2.79, 0], [0, 0, 2.74]], "born_charges_e": [{"site": "Ca1", "mean": 2.48, "tensor": [[2.42, 0.01, 0], [-0.01, 2.42, 0], [0, 0, 2.59]]}, {"site": "Ca2", "mean": 2.4, "tensor": [[2.31, -0.01, 0], [0.01, 2.31, 0], [0, 0, 2.57]]}, {"site": "Ca3", "mean": 2.32, "tensor": [[2.43, 0.01, 0], [-0.01, 2.43, 0], [0, 0, 2.08]]}, {"site": "Al1", "mean": 2.49, "tensor": [[2.52, 0.03, 0.04], [0.05, 2.58, -0.02], [-0.02, -0.03, 2.38]]}, {"site": "Al2", "mean": 2.54, "tensor": [[2.68, -0.01, -0.05], [-0.01, 2.47, 0.01], [0.04, 0.01, 2.46]]}, {"site": "O1", "mean": -1.86, "tensor": [[-1.98, 0.22, 0.15], [0.2, -2.02, -0.23], [0.13, -0.27, -1.59]]}, {"site": "O2", "mean": -1.87, "tensor": [[-2.14, -0.03, -0.25], [0, -1.8, 0.26], [-0.28, 0.23, -1.66]]}, {"site": "O3", "mean": -1.87, "tensor": [[-1.47, -0.15, -0.01], [-0.16, -1.8, -0.15], [-0.01, -0.11, -2.34]]}, {"site": "O4", "mean": -1.83, "tensor": [[-1.9, -0.19, 0.11], [-0.21, -1.92, -0.33], [0.11, -0.36, -1.66]]}], "infrared_active_frequencies_cm-1": [105, 124, 135, 138, 168, 170, 193, 214, 223, 226, 246, 253, 283, 291, 304, 315, 363, 364, 399, 412, 424, 432, 450, 451, 519, 532, 574, 622, 647, 670, 712, 749, 765, 793, 799, 806, 807, 842, 858, 869], "permittivity_that_each_adds": [1.78, 0.05, 0.37, 0.0, 0.84, 0.15, 0.04, 0.32, 0.0, 0.27, 0.01, 0.31, 0.01, 0.22, 0.0, 0.01, 0.02, 0.08, 0.06, 0.06, 0.07, 0.11, 0.19, 0.15, 0.0, 0.02, 0.01, 0.01, 0.18, 0.19, 0.05, 0.01, 0.09, 0.11, 0.01, 0.03, 0.23, 0.07, 0.01, 0.0], "other_optical_frequencies_cm-1": [54, 64, 127, 135, 139, 160, 174, 188, 207, 219, 223, 236, 245, 267, 275, 287, 301, 306, 347, 358, 385, 393, 405, 427, 451, 455, 535, 535, 603, 630, 639, 687, 714, 782, 794, 800, 802, 804, 833, 849, 874, 895], "highest_polar_longitudinal_frequency_cm-1": 926}, "measured": ["Measured on CaAl2O4 (P21/c): refractive index 1.643 (at 589 nm).", "Measured on CaAl2O4 (P21/c): size of the birefringence 0.02 (single crystal, at 589 nm)."], "structure": {"cell": {"a": 8.745, "c": 8.094}, "sites": [["Ca", "2a", 0, 0, 0], ["Ca", "2b", "1/3", "2/3", 0.0031], ["Ca", "2b", "1/3", "2/3", 0.5708], ["Al", "6c", 0.0207, 0.3392, 0.705], ["Al", "6c", 0.0278, 0.3419, 0.3118], ["O", "6c", 0.0984, 0.553, 0.787], ["O", "6c", 0.111, 0.2244, 0.8033], ["O", "6c", 0.1216, 0.3837, 0.5092], ["O", "6c", 0.2081, 0.7909, 0.1768]], "relaxed_in": "r²SCAN", "starting_structure": "a calculated one from the Materials Project"}, "ground_state": {"method": "r²SCAN", "program": "dft", "energy_above_hull_meV_per_atom": 20, "magnetic_order": "none"}, "notes_on_the_results": {"notes": ["Of the 6.18 that the ions add to the mean permittivity, 1.78 comes from the vibration at 105 cm⁻¹ (kinetic energy 54% O, 28% Ca and 18% Al) and 0.84 from that at 168 cm⁻¹ (65% Ca and 27% O). The polar vibrations' mean frequency, weighted by what each adds and taken over inverse squares, is 158 cm⁻¹.", "The lowest optical vibration's kinetic energy is 49% O, 35% Ca and 16% Al, and the highest one's 78% O and 22% Al.", "The remaining notes are on the crystal's structure and ground state.", "The crystal lies 20 meV per atom above another structure of this formula, one from the Materials Project in space group P2_1/m."]}, "run_times": {"this_property": ["r²SCAN DFPT Γ-point phonons, permittivity and Born charges with their ground state (42 atoms, 3×3×3 k-mesh, further k-points of its own for the field's response): 2.8 min on 16 vCPUs (AMD EPYC)."]}}